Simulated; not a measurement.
{"formula": "BaPtBi", "space_group": "Imma", "property": "optical response and colour of a metal", "method": {"name": "r²SCAN+rVV10", "program": "dft", "known_error": "In our tests on 21 metals, its reflectance near 633 nm missed the measured one by 4 percentage points in the median, but by 19 to 28 in copper, TiN and AuAl₂, and in an earlier test by 38 in VN."}, "notes": ["The spectrum is that of independent particles, without local fields or spin–orbit coupling. The free electrons' damping isn't calculated, but taken as 0.1 eV. The transitions between bands are smeared by 0.1 eV, and their lifetimes, which would smooth peaks and dips, are left out.", "The lowest plasmon is taken as the first energy at which ε₁ rises through zero with an ε₂ under 2, or under 5 if that zero is sharp. The strongest peak of energy loss can lie far higher. Over 8 eV ε₁ often grazes zero, so the plasmon can be many eV wide, and another zero could have counted. Its energy hasn't been tested against measurement."], "caution": "The crystal's structure or ground state is in some doubt; see the notes after the results.", "structure": {"cell": {"a": 5.491, "b": 9.788, "c": 6.955}, "sites": [["Ba", "4a", 0, 0, 0], ["Pt", "4c", 0.25, 0.25, 0.25], ["Bi", "4e", 0, 0.25, 0.5922]], "relaxed_in": "r²SCAN+rVV10", "starting_structure": "a calculated one from the Alexandria database"}, "values": {"unscreened_plasma_energy_of_free_electrons_eV": 4.05, "least_unscreened_plasma_energy_over_polarisations_eV": 1.2, "polarisation_of_plasmon_and_onset": "along c", "lowest_plasmon_eV": 10.19, "interband_onset_eV": null, "reflectance_percent": {"450 nm": 44, "550 nm": 45, "633 nm": 45, "650 nm": 44}, "permittivity_at_633_nm": {"ε1": 2.9, "ε2": 11}, "interband_ε2": {"0.5 eV": 17, "0.75 eV": 15, "1 eV": 16, "1.25 eV": 15, "1.5 eV": 9.7, "2 eV": 11, "3 eV": 9.1, "5 eV": 6.8}, "colour_CIELAB": {"L*": 73, "a*": 0, "b*": 1, "C*": 1}, "sunlight_absorbed_by_an_opaque_piece_percent": 52, "daylight_through_a_10_nm_film_percent": 36, "width_of_hyperbolic_range_eV": 0.22, "absorption_of_a_small_sphere_in_water_um2_per_um3": {"400 to 700 nm": 18, "700 to 1350 nm": 5.6}, "mean_interband_ε2_from_800_to_2500_nm": 14}, "ground_state": {"method": "r²SCAN+rVV10", "program": "dft", "energy_above_hull_meV_per_atom": 34, "magnetic_order": "none"}, "notes_on_the_results": {"notes": ["A reflectance is a flat surface's at normal incidence, and the colour is that of its mirror reflection in daylight. They and ε are means over polarisations. The film is free-standing, and the sunlight is AM1.5G. The sphere is far smaller than the wavelength, and a value for a range is a mean over photon energy.", "The crystal is so anisotropic that the film is calculated from the whole tensor of ε, and not from its mean. The film's value is the daylight that passes through flat grains which are much wider than the wavelength, averaged over all their orientations, for unpolarised light that falls face on. A single crystal 10 nm thick would pass 30 to 44%, depending on its orientation. A film whose grains are far smaller than its thickness would pass 36%, by Bruggeman's effective medium. We haven't tested either model of the grains against a measured film, and grains of a size between them can give a value outside both.", "The free electrons' plasma energy is 4.05 eV (4.3 along a, 1.2 along b and 5.4 along c). The plasmon is given for light polarised along c, where the crystal conducts best. That polarisation's ε₁ first rises through zero at 3.92 eV, but with an ε₂ of 7.1 that is too damped to count as a plasmon. The lowest zero that is sharp, or has little loss, is the plasmon at 10.19 eV.", "Up to 8 eV, the mean ε₂ of the transitions between bands has a local peak of 11 at 2.0 eV. For light polarised along c, the ε₂ of the transitions between bands is already over 1 at 0.3 eV, the lowest energy that is looked at, so no onset is given. A clear window, in which it stays under 1 just above the plasmon, is looked for only where the plasmon lies under 5 eV.", "At 633 nm, by axis, ε is −1.9 + 20i along a, 13 + 2.0i along b and −1.9 + 11i along c. Depending on the polarisation, it reflects 56% along a, 32% along b and 48% along c, a contrast of 24 points.", "The absorption of a small sphere of it in water has no strong, clear peak between 0.5 and 5 eV, but rises to 67 μm² per μm³ by 5 eV. The sphere's plasmon needs ε₁ near −3.5 and a small ε₂.", "From 0.54 eV to 0.76 eV the crystal is hyperbolic: ε₁ is negative for one polarisation and positive for another, and in both larger in size than ε₂. The loss matters least at 0.61 eV, where ε is −35 + 30i along a, 5.1 + 3.0i along b and −57 + 35i along c. Its lower end is set by the positive ε₁, and just beyond it ε is 3.5 + 3.7i along b. Its upper end is set by the negative ε₁, and just beyond it ε is −30 + 31i along c.", "The remaining notes are on the crystal's structure and ground state.", "Another structure of this formula, one built by analogy with a form of BaPtSb, in space group P-6m2, lies 24 meV per atom below the crystal."]}, "run_times": {"this_property": ["r²SCAN+rVV10 single point with independent-particle optics (6 atoms, 384 k-points, 115 bands, k·p interpolation between the k-points): 2.2 min on 4 vCPUs (Intel Xeon)."]}}